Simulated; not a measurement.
{"formula": "La4Sn2O", "space_group": "I4/mmm", "property": "surface energy and work function", "of": {"face": "(1 0 1)", "termination": "half a plane of LaO, with La at 0.83 Å beneath it as cut"}, "method": {"name": "r²SCAN on a slab", "program": "dft"}, "notes": ["The cut leaves half of one plane on each side, and a face that ends in a whole plane can have very different values.", "The slab is bare and stoichiometric. A learned potential (PET-OMat) chose its cut and starting positions, from which r²SCAN relaxed it.", "The values leave out spin–orbit coupling.", "The remaining notes are on the crystal's structure and ground state.", "r²SCAN can give a metal moments that are too large, or that the real one lacks, and can choose the wrong order."], "caution": "Some of these results are doubtful; see the notes after them.", "values": {"surface_energy_J_per_m2": null, "work_function_eV": null}, "structure": {"cell": {"a": 4.851, "c": 17.877}, "sites": [["La", "4c", 0, 0.5, 0], ["La", "4e", 0, 0, 0.1767], ["Sn", "4e", 0, 0, 0.3624], ["O", "2a", 0, 0, 0]], "relaxed_in": "r²SCAN", "starting_structure": "a calculated one from the Alexandria database", "slab": {"atoms": 42, "thickness_A": 14.0, "surface_cell": {"a": 4.85, "b": 18.52, "gamma": 90.0}}}, "ground_state": {"method": "r²SCAN", "program": "dft", "energy_above_hull_meV_per_atom": 34, "magnetic_order": "ferromagnetic"}, "notes_on_the_results": {"notes": ["More than 3.5 Å below the face, neighbouring atoms move 0.5 Å against each other as the slab relaxes, so it may no longer be a piece of this crystal. So its figures are unreliable, and none is given as a value.", "The cut breaks 13.4 La–La (3.43 to 3.98 Å), 13.4 La–Sn (3.45 to 3.50 Å) and 4.5 La–O (2.43 to 3.16 Å) bonds per nm², for the two new faces together."], "on_the_method": {"known_error": "None applies, since it gives no value."}}, "run_times": {"this_property": ["The learned potential PET-OMat, first guess at the structure, which DFT may not use (7 atoms): 7 s on 4 vCPUs (AMD EPYC).", "The learned potential PET-OMat, screening and relaxations of candidate slabs, 3 runs (at most 96 atoms): from 38 s (1 face) to 5.0 min (14 faces) on 16 vCPUs (AMD EPYC), summing to 6.8 min.", "r²SCAN relaxation in a fixed cell, 5 runs (spin-polarised, cell with vacuum): from 32 s (14 atoms, 64 k-points, 6 steps) to 5.6 min (42 atoms, 16 k-points, 7 steps) on 16 vCPUs (AMD EPYC), summing to 18 min.", "r²SCAN single point, 10 runs (spin-polarised): from 31 s (14 atoms, 144 k-points, cell with vacuum) to 4.7 min (42 atoms, 36 k-points, cell with vacuum) on 16 vCPUs (AMD EPYC), summing to 22 min.", "Together these used 13 vCPU-hours.", "These runs were for 5 cuts of its faces together."]}}